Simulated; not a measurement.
{"formula": "USe2Cl2", "space_group": "C2/m", "property": "band gap", "method": {"name": "HSE06, without phonons or spin–orbit coupling", "program": "dft", "known_error": "We have no test on such magnets, and in our tests on four magnetic dioxides of actinides HSE06 missed the measured gap by 0.3 eV on average."}, "notes": ["Whether the gap is direct is judged in the zone of the magnetic cell, which is twice as large as the crystal's primitive cell and folds its bands.", "Spin–orbit coupling, which is left out, splits a partly filled f shell, and may change this gap markedly.", "The remaining notes are on the crystal's structure and ground state.", "A partly filled 5f shell has several states in r²SCAN, and a calculation can end in one that is up to 0.1 eV per atom above the lowest, with another gap and another ranking of the magnetic orders.", "The ground state's moments on uranium are the spins alone, without the orbital moments that spin–orbit coupling brings. The real moments on uranium, and their order, may be quite different, or they may vanish.", "r²SCAN puts the filled 5f levels of uranium too high and the empty ones too low, so the real gap may be much wider than r²SCAN's, as it was by 1.5 to 2 eV in our tests of three dioxides.", "r²SCAN+rVV10 can choose the wrong magnetic order, or give one to a crystal that really has none."], "structure": {"cell": {"a": 6.82, "b": 13.014, "c": 6.811, "beta": 112.08}, "sites": [["U", "4g", 0, 0.1487, 0], ["Se", "4i", 0.1419, 0, 0.3467], ["Se", "4i", 0.3461, 0, 0.1377], ["Cl", "8j", 0.2751, 0.2895, 0.2469]], "relaxed_in": "r²SCAN+rVV10", "starting_structure": "a calculated one from the Open Quantum Materials Database"}, "values": {"band_gap_eV": 2.01, "gap_type": "indirect", "least_direct_gap_eV": 2.09, "band_gap_with_spin_orbit_eV": null}, "ground_state": {"method": "r²SCAN+rVV10", "program": "dft", "energy_above_hull_meV_per_atom": 0, "band_gap_eV": 0.99, "band_gap_with_spin_orbit_eV": 0.91, "magnetic_order": "antiferromagnetic"}, "notes_on_the_results": {"notes": ["HSE06 with spin–orbit coupling isn't set up here for magnets. The change that the coupling makes in r²SCAN+rVV10 would leave a gap of 1.93 eV, but what it does to this partly filled shell there needn't hold in HSE06."]}, "run_times": {"this_property": ["HSE06 single point with band energies (20 atoms, 12 k-points, bands at 6 k-points, spin-polarised): 17 min on 16 vCPUs (AMD EPYC).", "HSE06 single point with band energies (20 atoms, 12 k-points, bands at 6 k-points, spin-polarised): 4.8 min on 32 vCPUs (AMD EPYC).", "PBEsol+U single point, 2 runs (20 atoms, 9 k-points, spin-polarised): 12 to 31 s each on 4 vCPUs.", "PBEsol+U search for the lowest filling of the orbitals (20 atoms, 9 k-points, spin-polarised, light settings): 3.1 min on 4 vCPUs (Intel Xeon Platinum 8488C).", "Together these used 7.2 vCPU-hours."]}}